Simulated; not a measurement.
{"formula": "Li2CmMo4PoO16", "space_group": "P-4", "property": "magnetic ground state among collinear orders", "method": {"name": "r²SCAN", "program": "dft", "known_error": "On compounds of Ce, Yb and the actinides in our tests, it told rightly whether a magnet has a net moment or is an antiferromagnet in 29 of 41, and gave moments to 30 of 43 that have no magnetic order."}, "notes": ["The moments are spins alone, and a site's is that within a sphere whose radius is about 0.4 of its atom's shortest bond. That holds only a third to three quarters of a 4d or 5d ion's spin.", "A label such as Mo1 counts that element's sites, in the structure's order.", "The values with spin–orbit coupling rest on a further run, with no atom moved and the spins started along c. All the others leave it out.", "Nearly all the compounds of Cm and Po from which the hull is built are copies of like elements' compounds, so a missing competing phase is likelier than usual.", "The ground state's band edges weren't searched for again with spin–orbit coupling, so its gap with that may be too wide. The ground state's two gaps alone don't show whether spin–orbit coupling has inverted the bands.", "Without spin–orbit coupling, the gap in r²SCAN of a compound of Pb, Bi or Po can be far wider than the real one, as it is in PbTe and Bi₂Te₃.", "With spin–orbit coupling a gap in r²SCAN is usually too narrow, unless the bands are inverted, so it needn't be nearer the real one than the gap without."], "caution": "Some of these results are doubtful; see the notes after them.", "values": {"magnetic_order": "antiferromagnetic", "kind_of_order_is_decided_in_this_method": true, "net_moment_μB_per_formula_unit": 0.0, "site_moments_μB": {"Cm": [6.47, -6.47], "Mo1": [0.36, -0.36]}, "with_spin_orbit": {"sizes_of_spin_moments_μB": {"Cm": 6.28, "Mo": {"from": 0.0, "to": 0.26}}}, "without_it_on_the_same_k_points": {"sizes_of_spin_moments_μB": {"Cm": 6.47, "Mo": {"from": 0.0, "to": 0.36}}}, "list_of_orders": [{"order": "the ground state's order (spins opposed in half of the Cm–Cm pairs at 5.16 Å and none of the Cm–Mo1 pairs at 5.63 Å)", "energy_meV_per_magnetic_atom": -12.8}, {"order": "parallel spins", "energy_meV_per_magnetic_atom": 0}, {"order": "spins opposed in none of the Cm–Cm pairs at 5.16 Å and half of the Cm–Mo1 pairs at 5.63 Å", "energy_meV_per_magnetic_atom": 0.2}, {"order": "spins opposed in all of the Cm–Cm pairs at 5.16 Å and none of the Cm–Mo1 pairs at 5.63 Å", "energy_meV_per_magnetic_atom": 0.5}]}, "structure": {"cell": {"a": 5.164, "c": 11.251}, "sites": [["Li", "2g", 0, 0.5, 0.2805], ["Cm", "1a", 0, 0, 0], ["Mo", "1b", 0, 0, 0.5], ["Mo", "1c", 0.5, 0.5, 0], ["Mo", "2g", 0, 0.5, 0.7432], ["Po", "1d", 0.5, 0.5, 0.5], ["O", "4h", 0.1508, 0.2636, 0.8319], ["O", "4h", 0.174, 0.7481, 0.417], ["O", "4h", 0.2474, 0.6657, 0.6587], ["O", "4h", 0.2533, 0.3453, 0.0838]], "relaxed_in": "r²SCAN", "starting_structure": "a guess, made by putting other elements into another crystal's structure, with its cell estimated from like compounds, by learned potentials and a fit to DFT's volumes"}, "ground_state": {"method": "r²SCAN", "program": "dft", "energy_above_hull_meV_per_atom": 41}, "notes_on_the_results": {"notes": ["By their coarse meshes of k-points, the list's energies can be several meV off.", "The crystal's relaxation moved far from the starting structure.", "Spins are opposed in half of the Cm–Cm pairs at 5.16 Å and in half of the Mo1–Mo1 pairs at 5.16 Å. The spins form alternating (100) layers, 5.2 Å apart.", "This is the lowest state found from 12 collinear starts. The list's distances and energies, per magnetic atom, are from rougher runs with fewer k-points, on the structure relaxed from parallel spins. With the full k-points, and relaxed only where that promised a gain, this state lies 13.5 meV per magnetic atom below parallel spins. Relaxing this order promised next to no gain, so its structure is the one to which the parallel start relaxed. The list leaves out further states, from +0.3 up. In the list, the states at 0 and +0.2 are metals. The atoms that count as magnetic here are all of the Cm and 1/4 of the Mo."]}}